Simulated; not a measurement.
{"formula": "LaAg6Ga2", "space_group": "P4/mmm", "property": "Bader charges", "method": {"name": "r²SCAN, with Bader's analysis of the density", "program": "our DFT code", "known_error": "In our tests on over 100 crystals, our DFT code's and VASP's mean charges of an element differed by 0.01 e in the median, and by about 0.3 e at most, in perchlorates, where our DFT code's match a calculation with all the electrons."}, "notes": ["Sites are numbered by element in the order of the structure's list, and are given only where an element's atoms differ by 0.05 e or more.", "A Bader charge is not an oxidation state: in a salt it's usually smaller, and in an alloy it also counts how the atoms share the space.", "Our own script averages the atoms' charges, and gives any maximum of the density on a bond between two like atoms of a non-metal or metalloid to those atoms.", "Electrons between the atoms, as in an electride, count as an atom's unless the density has a maximum there."], "values": {"mean_charges_e": {"La": 1.55, "Ag": -0.18, "Ga": -0.22}, "charges_of_unlike_sites_e": {"Ag1": -0.03, "Ag2": -0.03, "Ag3": -0.26}, "mean_basin_volumes_Å3": {"La": 23.3, "Ag": 19.0, "Ga": 18.7}}, "structure": {"cell": {"a": 4.423, "c": 8.941}, "sites": [["La", "1a", 0, 0, 0], ["Ag", "1b", 0, 0, 0.5], ["Ag", "1d", 0.5, 0.5, 0.5], ["Ag", "4i", 0, 0.5, 0.2968], ["Ga", "2h", 0.5, 0.5, 0.1377]], "relaxed_in": "r²SCAN", "starting_structure": "a calculated one from the Alexandria database"}, "ground_state": {"method": "r²SCAN", "program": "our DFT code", "energy_above_hull_meV_per_atom": 37, "magnetic_order": "none"}, "run_times": {"this_property": ["Our DFT code, r²SCAN single point with Bader charges (9 atoms, 486 k-points): 30 s on 4 vCPUs (AMD EPYC)."]}}